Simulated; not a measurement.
{"formula": "AlTa3N4", "space_group": "Pm-3m", "property": "phonon-limited electrical resistivity", "method": {"name": "An attempt at harmonic phonons and their coupling to the electrons by linear response in r²SCAN, without spin–orbit coupling", "program": "dft", "known_error": "In our tests, several metals that have been made had an imaginary phonon in PBEsol, and of the 48 that didn't, three had one in r²SCAN."}, "structure": {"cell": {"a": 4.356}, "sites": [["Al", "1a", 0, 0, 0], ["Ta", "3c", 0, 0.5, 0.5], ["N", "1b", 0.5, 0.5, 0.5], ["N", "3d", 0.5, 0, 0]], "relaxed_in": "r²SCAN", "starting_structure": "an ordered model of a disordered alloy, made by putting other elements into a structure from the Materials Project or the Crystallography Open Database and relaxing it with the learned potential PET-OMat"}, "values": {"resistivity_300K_microohm_cm": null}, "ground_state": {"method": "r²SCAN", "program": "dft", "energy_above_hull_meV_per_atom": 570, "magnetic_order": "none"}, "notes_on_the_results": {"notes": ["No value is given. In r²SCAN it has an imaginary harmonic phonon, of 28.1i meV at Γ. The crystal may distort, or be held by its atoms' own motion, or the functional may be wrong. Over the three modes of that frequency, N has 78% of the atoms' mean square displacement and Ta 22%. Of the mean square motion between N and its nearest neighbours (Ta and Al), 6% is along the bonds and the rest across them. The run stops at the first phonon past about 2.5i meV, so any that it hadn't reached may be more strongly imaginary. Spin–orbit coupling is left out, which may matter with Ta."]}, "run_times": {"this_property": ["r²SCAN single point, 2 runs (8 atoms): 4 s (108 k-points) and 7 s (1,024 k-points) on 4 vCPUs (AMD EPYC).", "r²SCAN relaxation (8 atoms, 500 k-points, 4 steps): 8 s on 4 vCPUs (AMD EPYC).", "r²SCAN DFPT electron–phonon coupling with its ground state, Boltzmann resistivity and Eliashberg equations, stopped early after an imaginary phonon (8 atoms, 9×9×9 k-mesh, 3×3×3 q-mesh): 2.3 min on 16 vCPUs (AMD EPYC).", "Together these used 39 vCPU-minutes."]}}